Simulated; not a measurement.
{"formula": "TlCrBr4", "space_group": "C2/c", "property": "relaxed structure and formation energy", "method": {"name": "r²SCAN+U+rVV10 (U = 1 eV on Cr)", "program": "our DFT code", "known_error": "On oxides and halides with a U in our tests, it missed measured formation enthalpies by 0.03 eV per atom and volumes by 2% on average. Its competing phases and elements may have used any of our builds. Put on one zero, their energies agreed within 0.13 meV per atom in nine of ten, but about one magnetic run in fifty ended in another state."}, "notes": ["The values with spin–orbit coupling rest on a further run, with no atom moved and the spins started along c. All the others leave it out. In our tests on six compounds, our DFT code and VASP differed by 0.01 eV per atom on average in the coupling's effect on the formation energy.", "The hull is built from a list of measured and predicted phases of these elements, in the same method. Most of those were relaxed by a learned potential and then loosely by DFT, which in a few left the potential's cell as it was.", "The energies of the metals with a U, and of O₂, F₂ and Cl₂, each have a shift that is fitted to measured formation enthalpies.", "A label such as Br1 counts that element's sites, in the structure's order.", "The formation energy is relative to hcp Tl, Cr's fitted energy and solid Br₂.", "Our list of phases has no other structure of this formula, so none was compared.", "In our tests on five chlorides and bromides, the gap in r²SCAN with a U was up to 1.5 eV too narrow.", "r²SCAN+U+rVV10 can choose the wrong magnetic order, or give one to a crystal that really has none."], "caution": "Some of these results are doubtful; see the notes after them.", "structure": {"cell": {"a": 9.536, "b": 13.665, "c": 6.334, "beta": 116.35}, "sites": [["Tl", "4e", 0, 0.1473, 0.25], ["Cr", "4e", 0, 0.5722, 0.25], ["Br", "8f", 0.1718, 0.4428, 0.186], ["Br", "8f", 0.1568, 0.2965, 0.6893]], "relaxed_in": "r²SCAN+U+rVV10 (U = 1 eV on Cr)", "before_relaxation": {"source": "a calculated one from the Alexandria database", "space_group": "C2/c", "cell": {"a": 10.095, "b": 14.507, "c": 6.594, "beta": 106.73}, "sites": [["Tl", "4e", 0, 0.2241, 0.25], ["Cr", "4e", 0, 0.5644, 0.25], ["Br", "8f", 0.1436, 0.4402, 0.1366], ["Br", "8f", 0.1606, 0.3145, 0.695]]}}, "values": {"formation_energy_eV_per_atom": -0.926, "energy_above_hull_meV_per_atom": 65, "band_gap_eV": 1.5, "gap_is_direct": false, "least_direct_gap_eV": 1.52, "density_g_per_cm3": 5.17, "volume_Å3_per_atom": 30.82, "magnetic_order": "ferromagnetic", "kind_of_order_is_decided_in_this_method": false, "net_moment_μB_per_formula_unit": 3.0, "formation_energy_with_spin_orbit_eV_per_atom": -0.895, "band_gap_with_spin_orbit_eV": 1.48, "dimensions_of_bonding": 3, "is_polar": false, "nearest_neighbours_Å": {"Cr–Br": 2.47, "Tl–Br": 3.21}, "neighbours": {"Tl": "6 Br (2 at 3.21, 2 at 3.23 and 2 at 3.76 Å) [2 more Br at 4.08 Å]", "Cr": "6 Br (2 at 2.47, 2 at 2.52 and 2 at 2.56 Å) [CrBr₆ octahedron, angles 85 to 95°]", "Br1": "2 Cr at 2.52 and 2.56 Å (95° apart) and 1 Tl at 3.76 Å", "Br2": "1 Cr at 2.47 Å and 2 Tl at 3.21 and 3.23 Å"}, "shortest_distances_of_other_pairs_Å": {"Cr–Cr": 3.73}, "lowest_mixture_of_other_formulas": [{"formula": "Tl3Cr2Br9", "space_group": "P6_3/m", "share_of_atoms": 0.778, "formation_energy_eV_per_atom": -0.99, "structure_is_by_analogy": true}, {"formula": "CrBr3", "space_group": "R-3", "share_of_atoms": 0.222, "formation_energy_eV_per_atom": -0.996, "structure_is_from": "the Materials Project"}], "energy_above_that_mixture_meV_per_atom": 65}, "notes_on_the_results": {"notes": ["DFT reaches this structure both by itself and after a learned potential has taken the relaxation's first steps. No distortion of lower symmetry was looked for, except any that an order of spins or orbitals brings, so the crystal may be unstable against one.", "The crystal's relaxation moved far from the starting structure.", "Through its 6 Br, Tl shares edges with 2 Tl, and corners with 8 Cr. Through its 6 Br, Cr shares edges with 2 Cr, and corners with 8 Tl.", "The magnetic order is undecided, since the lowest states are too close to rank with confidence.", "The gap depends on the order: in r²SCAN+U+rVV10 and on the same k-points, another state, with opposed spins and no net moment, has a gap that is 0.06 eV wider.", "Occupations of the d shells' natural orbitals, out of 1 for each spin, with U = 1 eV on Cr: Cr, majority 0.99 × 3, 0.44, 0.41 and minority 0.26, 0.25, 0.08, 0.07 × 2.", "The band gap is indirect, from a point near k = (0.51, 0.02, −0.44) to a point near k = (0.02, 0, −0.22). Both edges of the gap belong to the majority spin. The least direct gap within one spin lies at the zone-boundary point k = (0.5, 0.5, −0.5). Here k is in the reciprocal axes of the conventional cell."]}, "run_times": {"relaxation_and_ground_state": ["The learned potential PET-OMat, first guess at the structure, which DFT may not use (12 atoms): 9 s on 4 vCPUs (AMD EPYC).", "Our DFT code, r²SCAN+U+rVV10 single point, 8 runs (12 atoms): from 12 s (24 k-points, light settings) to 31 s (24 k-points, spin-polarised) on 4 vCPUs (Intel Xeon), summing to 2.7 min.", "Our DFT code, r²SCAN+U+rVV10 single point, 16 runs (spin-polarised, light settings): from 6 s (24 atoms, 12 k-points) to 24 s (24 atoms, 18 k-points) on 16 vCPUs, summing to 4.5 min.", "Our DFT code, r²SCAN+U+rVV10 relaxation, 7 runs (spin-polarised): from 7 s (12 atoms, 24 k-points, 2 steps) to 29 s (12 atoms, 128 k-points, 2 steps) on 16 vCPUs, summing to 1.9 min.", "Our DFT code, r²SCAN+U+rVV10 single point with band energies, 5 runs (12 atoms, spin-polarised): from 19 s (128 k-points, bands at 74 k-points) to 31 s (128 k-points, bands at 17 k-points) on 16 vCPUs, summing to 2.0 min.", "Our DFT code, r²SCAN+U+rVV10+SOC single point with band energies (12 atoms, 24 k-points, bands at 17 k-points): 27 s on 16 vCPUs (Intel Xeon).", "Together these used 2.6 vCPU-hours."]}}